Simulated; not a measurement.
{"property": "core-level binding energies and their shifts (XPS)", "surface": "Si(100)-(2×1), with one H on each dimer atom", "species": "S (sulfur atom), adsorbed whole. It is bonded to 2 Si of the surface. Within the slab 1 Si–Si bond opened.", "structure_from": "r²SCAN+rVV10 in our DFT code relaxed it, after a search with a learned potential. It's the lowest structure found in which the adsorbate stays whole, and its reactions, which may lead lower, weren't searched for. In that functional it lies at -4.49 eV from the clean slab and the free adsorbate.", "series": ["Core levels after adsorption of single atoms on Si(100)-(2×1), with one H on each dimer atom, changing the element", "Core levels after adsorption of S on the metals, nitrides and oxides that meet in selective deposition, changing the surface", "Core levels after adsorption of S on Si(100), changing how the surface is ended"], "slab": "The slab was cut from the bulk crystal, with 7 atomic layers and an H-capped back. The lowest 2 layers and their H are held. Here its cell has 56 Si, 24 H and S in all, on 1.18 nm², which makes 0.85 of the added species per nm². This is the flat monohydride, whereas a wafer that was last cleaned in HF is rougher and richer in H.", "definition": "A binding energy is the energy that takes one electron out of that atom's core shell, with the other electrons relaxed and the nuclei held, as in the main line of an X-ray photoelectron spectrum (XPS). It counts from the clean face's vacuum level, with the substrate's own lines held where they are on the clean face, as spectra are aligned in practice. A measured spectrum counts from the sample's Fermi level, and so lies several eV lower, so it's the distances between the lines here, the substrate's included, that compare with one. A shift is this line less the other, so that a positive one is a higher binding energy. Its initial-state part is the change in the depth of the shell's Kohn–Sham level without a hole, and its final-state part is the rest, which is negative where the hole is better screened. Satellites, multiplets and vibrations are left out.", "method": "Plane-wave PAW DFT in VASP 6.6.1, in r²SCAN, HSE06 and PBEsol, all on that one structure, with a cutoff of 450 eV, real-space projectors, Gaussian smearing of 0.05 eV, a shifted 2×2 mesh, and the Coulomb kernel cut off across the vacuum. The PAW files are Si_GW, H and S_GW. Each energy is the difference of two self-consistent total energies, with and without the hole (ΔSCF). The hole is spherical and has no spin, and the rest of the core is frozen. The runs have no spin. The electron leaves the slab. Our own classical correction turns the thin slab, with a hole in every cell, into a thick solid with one hole. It treats the hole as a charge in a layered dielectric (after Komsa and Pasquarello, Phys. Rev. Lett. 110, 095505, 2013), whose permittivity is the slab's own answer to a field in r²SCAN. With a hole the bands' fillings are held, with few or no empty bands, so VASP's warnings of too few bands and of their order are expected. The energy is minimised until a step gains under 3 meV, or for at most 16 steps (twice, if those still gain over 30), in PBEsol from the ground state's orbitals, and then in each other functional from the last one's. That aims at the state which grows out of the ground state, though where the hole pulls an empty level down, electrons can drift into it. HSE06 took one point of that mesh, plus r²SCAN's change from there to the whole mesh. Charges are Bader's, from critic2, and count the hole's own. They're only a rough guide to a shift, since a hole makes its atom's basin swell, and the border between two atoms of one element moves easily. So a species' gain of Bader electrons overstates what the hole draws from the slab, most of all where its atom is bonded to the surface. A bond here is a distance within about 0.4 Å of the sum of two covalent radii.", "scale": "The calculation gives only differences, so each functional is made to match one measured line of each element, which no shift depends on: S 2p3/2 at 170.2 eV in H2S gas (as given by Jolly, 1980); Si 2p3/2 at 107.1 eV in SiH4 gas (our estimate from the 107.3 eV that Ozaki et al., 2016 give for Si 2p, which we take for the doublet's centre).", "known_errors": "Our lab check was on bare and ended faces of Si, Ge, diamond and SiC, small organic molecules on Si and Ge, and bare III–V faces. r²SCAN missed 31 measured shifts between two lines of one element in one sample by 0.12 eV on average, or 25% of their mean size (HSE06 by 0.12 eV and PBEsol by 0.14 eV), and by 0.6 at most, and had the right sign in 24 of the 25 of 0.2 eV or more. It missed 6 distances between lines of unlike elements by 0.17 eV on average, or 0.06% (HSE06 by 0.16 eV and PBEsol by 0.24 eV), and by 0.3 at most. In a change of those from one species or surface to another it missed by 0.23 eV, or 25% of the changes' mean size. That met our own marks. It had no case like this one, with such a species on this sort of substrate, so these values' errors may be larger. On the molecules by which we chose the PAW files, r²SCAN's shifts differed on average from those of all-electron PySCF, whose whole core relaxes, by 0.29 eV for S (6%; 6 molecules; 0.05 eV in the final-state part alone) and 0.18 eV for Si (7%; 6 molecules; 0.11 eV in the final-state part alone). In tests on a few insulators and semiconductors, a line moved by 0.03 eV on average and 0.16 at most with the holes twice as far apart, at the same coverage (21 holes, in PBEsol); by 0.03 eV on average and 0.10 at most with a thicker slab (9 holes, in PBEsol); by 0.01 eV on average and 0.08 at most with a finer k-mesh (15 holes, in PBEsol); by 0.03 eV on average and 0.13 at most with a cutoff of 600 eV and exact projectors (9 holes, in r²SCAN). No shift of a surface species from a free molecule was checked against measurements, and such a one also has the error of the face's vacuum level. The lines are for this coverage, and include the field of the species in the other cells. In three PBEsol tests outside metals, a quarter of the coverage moved a line by 0.14 to 0.37 eV, or 14 to 27% of the species' change to the vacuum level. A line also depends on its structure: bonds 0.02 Å shorter moved one molecule's Hf 4f by 0.22 eV.", "substrate": {"about": "Its own lines are of a hole on one atom near the clean slab's middle, which is only 4 Å under its outermost atoms, moved by their initial-state shifts to the mean of that element's atoms there.", "binding_energy_eV": {"Si 2p3/2": {"r²SCAN": 103.85, "HSE06": 103.91, "PBEsol": 103.99}}, "standard_deviation_of_those_atoms'_levels_in_r²SCAN_eV": {"Si": 0.17}, "electronic_permittivity_in_the_slab's_middle_in_r²SCAN": 11.2, "change_of_the_vacuum_level_from_the_clean_face's_in_r²SCAN_eV": 0.17}, "lines": [{"line": "S 2p3/2", "atom": "S1", "which_is": "S, bonded to 2 Si of the surface", "atoms_like_it_with_itself": 1, "bond_lengths_ang": {"surface Si": [2.16, 2.16]}, "height_over_the_clean_face's_outermost_heavy_atom_ang": 1.4, "binding_energy_eV": {"r²SCAN": 166.56, "HSE06": 166.53, "PBEsol": 166.6}, "shifts": [{"from": "free H2S's S bonded to 2 H", "eV": {"r²SCAN": -3.64, "HSE06": -3.68, "PBEsol": -3.6}, "initial-state_part_in_r²SCAN_eV": -0.21, "final-state_part_in_r²SCAN_eV": -3.43}], "in_r²SCAN": {"bader_charge_without_and_with_the_hole_e": [-1.3, -0.78], "species'_gain_of_bader_electrons_with_the_hole": 0.48, "correction_for_the_hole's_images_already_included_eV": 2.44}}, {"line": "Si 2p3/2", "atom": "Si2", "which_is": "surface Si bonded to H and 2 Si, and to S of the species", "atoms_like_it_with_itself": 2, "bond_lengths_ang": {"H": [1.49], "Si": [2.35, 2.35], "species S": [2.16]}, "height_over_the_clean_face's_outermost_heavy_atom_ang": 0.1, "binding_energy_eV": {"r²SCAN": 104.72, "HSE06": 104.76, "PBEsol": 104.75}, "shifts": [{"from": "the substrate's own line", "eV": {"r²SCAN": 0.87, "HSE06": 0.85, "PBEsol": 0.76}, "initial-state_part_in_r²SCAN_eV": 0.42, "final-state_part_in_r²SCAN_eV": 0.45}], "in_r²SCAN": {"bader_charge_without_and_with_the_hole_e": [1.3, -0.02], "correction_for_the_hole's_images_already_included_eV": 2.35}}], "agreement_of_the_functionals": {"shifts_whose_sign_they_agree_on": 2, "shifts_whose_sign_they_disagree_on": 0, "their_mean_span": "0.09 eV, or 4% of the shifts' mean size"}, "clean_face's_top_atoms'_binding_energies_in_r²SCAN_eV": ["Si bonded to H and 3 Si, 0.0 Å deep: 104.12", "Si bonded to 4 Si, 1.2 Å deep: 103.87"], "structure": {"about": "In Å, with z along the outward normal. The atoms with lines are numbered, and the rest of the species and the slab's nearest atoms follow.", "cell_ang": [[10.872, 0.0, 0.0], [0.0, 10.872, 0.0], [0.0, 0.0, 21.0]], "atoms": ["S1 0.00 0.00 0.00", "Si2 1.22 -1.22 -1.30", "H 2.02 -2.02 -0.32", "Si -1.22 1.22 -1.30", "Si -0.06 -2.67 -2.62", "Si 2.68 0.06 -2.62", "H -2.02 2.02 -0.32"]}, "run_times": ["the ground state of a slab in VASP, in PBEsol and then r²SCAN, with its answer to a field (81 atoms): 333 s on 16 vCPUs (Intel Xeon).", "the ground state of a slab in VASP, in PBEsol and then r²SCAN and then HSE06 (81 atoms): 288 s on 16 vCPUs (AMD EPYC).", "a core hole of a slab in VASP, in PBEsol and then r²SCAN, 2 runs (81 atoms): 168 to 264 s each on 16 vCPUs (AMD EPYC, Intel Xeon).", "a core hole of a slab in VASP, in PBEsol and then r²SCAN and then HSE06, 2 runs (81 atoms): 247 to 365 s each on 16 vCPUs (AMD EPYC)."]}